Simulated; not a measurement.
{"formula": "Ag2In2Te3S", "space_group": "C2", "property": "Pockels effect", "method": {"name": "r²SCAN perturbation theory for χ⁽²⁾, the Raman tensors and the Born charges, and r²SCAN+rVV10 finite displacements for the vibrations at Γ, in a clamped cell at 0 K and at low optical frequency", "program": "The DFT code, with our own scripts for combining those by Veithen, Gonze and Ghosez's formula", "known_error": "The error of these figures isn't known, since our tests against measurement counted no such run."}, "notes": ["The values leave out spin–orbit coupling.", "The remaining notes are on the crystal's structure and ground state.", "r²SCAN+rVV10 puts Cu's and Ag's filled d levels too high, so such a compound's gap is typically 0.6 to 1.1 eV too narrow, and can close.", "With spin–orbit coupling a gap in r²SCAN+rVV10 is usually too narrow, so it needn't be nearer the real one than the gap without."], "caution": "Some of these results are doubtful; see the notes after them.", "structure": {"cell": {"a": 13.755, "b": 6.363, "c": 6.275, "beta": 116.11}, "sites": [["Ag", "4c", 0.1116, 0, 0.8259], ["In", "4c", 0.1214, 0.4683, 0.3818], ["Te", "2a", 0, 0.7342, 0], ["Te", "4c", 0.2482, 0.2222, 0.2358], ["S", "2b", 0, 0.2517, 0.5]], "relaxed_in": "r²SCAN+rVV10", "starting_structure": "a calculated one, made by putting other elements into a structure from the Materials Project or the Crystallography Open Database and relaxing it with the learned potential PET-OMat"}, "values": {"largest_r_pm_per_V": null, "largest_n3r_pm_per_V": null, "largest_n3r_over_the_permittivity_along_the_field_pm_per_V": null}, "ground_state": {"method": "r²SCAN+rVV10", "program": "dft", "energy_above_hull_meV_per_atom": 22, "magnetic_order": "none"}, "notes_on_the_results": {"notes": ["This run failed a check, so its figures are only in these notes, as calculated, and aren't given as values. In r²SCAN+rVV10 the least direct gap is only 0.60 eV, which is too small for us to rely on a response of third order.", "The electrons' response keeps r²SCAN's own gap, which is about 0.6 eV on its k-mesh, though a mesh can miss the band edges. The cell is clamped, as above its acoustic resonances, so the part that a piezoelectric strain adds is left out.", "r in pm/V, with its electrons' and its ions' parts in brackets, and x along a, y along b and z normal to both: r₆₃ = −5.37 (−4.14, −1.23), r₄₁ = −5.27 (−4.25, −1.02), r₁₂ = +5.11 (+3.93, +1.18), r₅₂ = −4.76 (−4.11, −0.65), r₄₃ = −4.74 (−3.44, −1.30), r₃₂ = −4.73 (−3.42, −1.31), and the other independent entries are smaller.", "The largest coefficient for any polarisation of the light and direction of the field is 8.22 pm/V, for light polarised at θ = 43° from z and φ = 63° from x, and a field at θ = 41° from z and φ = 55° from x. The clamped permittivity along that field is 12.1.", "Of that coefficient, taken as positive, the electrons give +6.17 pm/V and the ions +2.05. The ions' largest parts come from the vibrations at 228 cm⁻¹ (+0.50 pm/V, with its kinetic energy 87% on S and 11% on Ag), 271 cm⁻¹ (+0.49 pm/V, with 85% on S and 12% on In) and 30 cm⁻¹ (+0.41 pm/V, with 58% on Ag and 30% on Te).", "The electrons' refractive index n at low frequency is 2.985 for light polarised along b; 2.994 at θ = 3° from z and φ = 0° from x; 3.037 at θ = 87° from z and φ = 180° from x (x lies along a, and z is normal to a and b). A field E changes the refractive index n by −n³rE/2.", "The product n³r reaches 221 pm/V, for about the same light and field as r.", "The ratio of n³r to the clamped permittivity along the field reaches 18.4 pm/V, for light polarised at θ = 73° from z and φ = 147° from x, and a field at θ = 66° from z and φ = 135° from x. There n is 3.020, the clamped permittivity is 11.7, and r is 7.81 pm/V, of which the electrons give +6.65 pm/V and the ions +1.16. The ions' largest parts come from the vibrations at 130 cm⁻¹ (+0.87 pm/V, with its kinetic energy 60% on Te and 37% on Ag) and 122 cm⁻¹ (+0.56 pm/V, with 62% on Te and 33% on Ag)."]}, "run_times": {"this_property": ["r²SCAN DFPT Raman tensors and χ⁽²⁾ with their ground state (8 atoms, 4×4×4 k-mesh, 10×10×10 k-mesh for the field's response in a reduced basis): 2.0 h on 16 vCPUs (AMD EPYC).", "r²SCAN+rVV10 finite-difference Γ-point phonons with their ground state (8 atoms, 147 k-points): 12 min on 16 vCPUs (Intel Xeon).", "r²SCAN DFPT permittivity and Born charges with their ground state (8 atoms, 147 k-points, 5,600-point k-mesh for the field's response in a reduced basis): 20 min on 32 vCPUs (AMD EPYC).", "Together these used 45 vCPU-hours."]}}